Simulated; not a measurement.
{"formula": "NbFeAs", "space_group": "F-43m", "property": "effective masses", "method": {"name": "r²SCAN without spin–orbit coupling or phonons, as the bare bands' conductivity masses, averaged over each edge's carriers at 300 K", "program": "The DFT code and BoltzTraP2 26.3.1", "known_error": "We have no test on the edges of a gap that may lie between d levels, whose masses depend strongly on the functional."}, "notes": ["The distance to the next band is the least at one k-point, among the states within 0.1 eV of the edge.", "Spin–orbit coupling splits a degenerate valence top, and in our tests on nine cubic crystals made the holes' density-of-states mass 1.8 times lighter.", "The remaining notes are on the crystal's structure and ground state.", "r²SCAN puts the magnetic metals Cr, Fe and Co too low in energy beside many of their compounds, so one that has been made can seem unstable, most of all where that element is among its competing phases."], "caution": "Some of these results are doubtful; see the notes after them.", "values": {"electron_mass_mₑ": 0.33, "electron_density_of_states_mass_mₑ": 0.7, "effective_density_of_conduction_states_at_300_K_per_cm3": 1.5e+19, "conduction_bottom_at": "X", "distance_to_the_next_conduction_band_eV": 0.62, "hole_mass_mₑ": 0.94, "hole_density_of_states_mass_mₑ": 3.8, "effective_density_of_valence_states_at_300_K_per_cm3": 1.9e+20, "valence_top_at": "L", "distance_to_the_next_valence_band_eV": 0.0}, "structure": {"cell": {"a": 5.663}, "sites": [["Nb", "4a", 0, 0, 0], ["Fe", "4c", 0.25, 0.25, 0.25], ["As", "4b", 0.5, 0.5, 0.5]], "relaxed_in": "r²SCAN", "starting_structure": "a calculated one from the Alexandria database"}, "ground_state": {"method": "r²SCAN", "program": "dft", "energy_above_hull_meV_per_atom": 79, "magnetic_order": "none"}, "notes_on_the_results": {"notes": ["Two bands meet at the valence top, to within 5 meV.", "The gap of these bands, 0.81 eV, is well under HSE06's with spin–orbit coupling, 1.35, but HSE06 can overstate the gaps of such compounds, so either may be the nearer.", "The remaining notes are on the crystal's structure and ground state.", "At its size, the gap in r²SCAN is typically 20 to 40% too narrow, by our tests, and can be under half the real one."]}, "run_times": {"this_property": ["r²SCAN single point with band energies, 6 runs (3 atoms, 8×8×8 k-mesh): from 5 s (bands at 47 k-points) to 13 s (bands at 320 k-points) on 4 vCPUs, summing to 50 s.", "BoltzTraP2, band interpolation and Boltzmann transport (3 atoms, 3 bands, 367 irreducible k-points): 36 s on 4 vCPUs (AMD EPYC).", "Together these used 5.7 vCPU-minutes."]}}